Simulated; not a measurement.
{"formula": "AgMnTeO6", "space_group": "P-31c", "property": "magnetic ground state among collinear orders", "method": {"name": "r²SCAN", "program": "dft", "known_error": "On oxides and halides that come out as metals without a U in our tests, it told rightly whether a magnet has a net moment or is an antiferromagnet in 25 of 44, and gave moments to 32 of 38 that have no magnetic order. Its competing phases and elements may have used one too. Put on one zero, their energies agreed within 0.13 meV per atom in nine of ten, but about one magnetic run in fifty ended in another state."}, "notes": ["The moments are spins alone, and a site's is that within a sphere whose radius is about 0.4 of its atom's shortest bond.", "The values with spin–orbit coupling rest on a further run, with no atom moved and the spins started along c. All the others leave it out.", "The polarisation is averaged over about 0.1 eV.", "Without a U, r²SCAN can turn an insulating oxide or halide with moments into a metal.", "r²SCAN can give a metal moments that are too large, or that the real one lacks, and can choose the wrong order."], "caution": "Some of these results are doubtful; see the notes after them.", "structure": {"cell": {"a": 5.056, "c": 9.537}, "sites": [["Ag", "2b", 0, 0, 0], ["Mn", "2c", "1/3", "2/3", 0.25], ["Te", "2d", "2/3", "1/3", 0.25], ["O", "12i", 0.0061, 0.3739, 0.14]], "relaxed_in": "r²SCAN", "starting_structure": "a calculated one from the Alexandria database"}, "values": {"magnetic_order": "ferrimagnetic", "kind_of_order_is_decided_in_this_method": true, "net_moment_μB_per_formula_unit": 2.0, "magnetisation_T": 0.22, "site_moments_μB": {"Ag": -0.46, "Mn": 2.45, "O": -0.06}, "spin_polarisation_at_fermi_level_percent": 100, "whole_band_gap_of_the_insulating_spin_eV": 1.78, "with_spin_orbit": {"sizes_of_spin_moments_μB": {"Ag": 0.45, "Mn": 2.45}, "net_spin_moment_μB_per_formula_unit": 2.01}, "without_it_on_the_same_k_points": {"sizes_of_spin_moments_μB": {"Ag": 0.46, "Mn": 2.45}, "net_spin_moment_μB_per_formula_unit": 2.0}, "list_of_orders": [{"order": "the ground state's order (spins opposed in all of the Ag–Mn pairs at 3.77 Å, none of the Ag–Ag pairs at 4.75 Å and none at 5.06 Å)", "energy_meV_per_magnetic_atom": -49}, {"order": "spins opposed in half of the Ag–Mn pairs at 3.77 Å, none of the Ag–Ag pairs at 4.75 Å and none at 5.06 Å", "energy_meV_per_magnetic_atom": -28}, {"order": "spins opposed in 2/3 of the Ag–Mn pairs at 3.77 Å, none of the Ag–Ag pairs at 4.75 Å and 2/3 at 5.06 Å (0.4 μB on Ag)", "energy_meV_per_magnetic_atom": -20}, {"order": "parallel spins", "energy_meV_per_magnetic_atom": 0}]}, "ground_state": {"method": "r²SCAN", "program": "dft", "energy_above_hull_meV_per_atom": 6}, "notes_on_the_results": {"notes": ["By their coarse meshes of k-points, the list's energies can be several meV off.", "Spins are opposed in all of the Ag–Mn pairs at 3.77 Å and in none of the Ag–Ag pairs at 4.77 Å.", "This is the lowest state found from 18 collinear starts. The list's distances and energies, per Ag or Mn atom, are from rougher runs with fewer k-points, on the structure relaxed from parallel spins. With the two compared states relaxed and with the full k-points, this state lies 52 meV per Ag or Mn atom below parallel spins. The list leaves out further states, from −20 up.", "It is a half-metal, with its gap in the minority spin."]}}